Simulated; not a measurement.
{"formula": "Ti8Mo2Fe", "space_group": "C2/m", "property": "Bader charges", "method": {"name": "r²SCAN, with Bader's analysis of the density", "program": "our DFT code", "known_error": "In our tests on over 100 crystals, our DFT code's and VASP's mean charges of an element differed by 0.01 e in the median, and by about 0.3 e at most, in perchlorates, where our DFT code's match a calculation with all the electrons."}, "notes": ["Sites are numbered by element in the order of the structure's list, and are given only where an element's atoms differ by 0.05 e or more.", "A Bader charge is not an oxidation state: in a salt it's usually smaller, and in an alloy it also counts how the atoms share the space.", "Our own script averages the atoms' charges, and gives any maximum of the density on a bond between two like atoms of a non-metal or metalloid to those atoms.", "Electrons between the atoms, as in an electride, count as an atom's unless the density has a maximum there.", "The remaining notes are on the crystal's structure and ground state.", "r²SCAN puts the magnetic metals Cr, Fe and Co too low in energy beside many of their compounds, so one that has been made can seem unstable, most of all where that element is among its competing phases.", "r²SCAN can give a metal moments that are too large, or that the real one lacks, and can choose the wrong order."], "values": {"mean_charges_e": {"Ti": 0.82, "Mo": -2.1, "Fe": -2.36}, "charges_of_unlike_sites_e": {"Ti1": 0.91, "Ti2": 0.83, "Ti3": 0.78, "Ti4": 0.77}, "mean_basin_volumes_Å3": {"Ti": 12.8, "Mo": 26.5, "Fe": 23.2}}, "structure": {"cell": {"a": 14.24, "b": 4.425, "c": 5.93, "beta": 106.96}, "sites": [["Ti", "4i", 0.1054, 0, 0.4291], ["Ti", "4i", 0.1562, 0, 0.9206], ["Ti", "4i", 0.3254, 0, 0.7919], ["Ti", "4i", 0.4797, 0, 0.2423], ["Mo", "4i", 0.2961, 0, 0.3383], ["Fe", "2a", 0, 0, 0]], "relaxed_in": "r²SCAN", "starting_structure": "a calculated one from the Alexandria database"}, "ground_state": {"method": "r²SCAN", "program": "our DFT code", "energy_above_hull_meV_per_atom": 109, "magnetic_order": "ferrimagnetic"}, "run_times": {"this_property": ["Our DFT code, r²SCAN single point with Bader charges (11 atoms, 576 k-points, spin-polarised): 58 s on 16 vCPUs (AMD EPYC)."]}}